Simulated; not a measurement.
{"formula": "TiBe12", "space_group": "I4/mmm", "property": "the elastic constants, and the bulk, shear and Young's moduli, in a hybrid", "method": {"name": "small strains in a hybrid, starting from the crystal as relaxed in PBE0", "program": "dft", "run_in": "PBE0", "as_run": ["The DFT code strained the relaxed crystal in PBE0. Its stresses are corrected for a coarse k-mesh by runs of r²SCAN. r²SCAN has next to no gap there, so a second coarse mesh checks that correction. With unscreened exchange a metal's shear constants may be further off."], "in_general": "The crystal is strained slightly along each independent direction, in the hybrid that relaxed it and its own magnetic order. Each cell's atoms are relaxed on a coarse k-mesh, and r²SCAN's change of stress on a fine one corrects for that, except in a magnetic or correlated insulator, or where a strain nearly closes r²SCAN's gap. The moduli are Hill's means at 0 K. The DFT code relaxes the crystal and each strained cell's atoms, and gives the stresses. Our own scripts combine them and fit the constants.", "caveats": ["Those differ slightly, which adds to the error of any difference between the runs, and can by itself fail a check."]}, "caution": "Some of these results are doubtful; see the notes after them.", "structure": {"cell": {"a": 7.315, "c": 4.123}, "sites": [["Ti", "2a", 0, 0, 0], ["Be", "8f", 0.25, 0.25, 0.25], ["Be", "8i", 0.3509, 0, 0], ["Be", "8j", 0.2834, 0.5, 0]], "relaxed_in": "PBE0", "starting_structure": "a calculated one from the Materials Project"}, "values": {"bulk_modulus_in_GPa": 132, "shear_modulus_in_GPa": 152, "Young's_modulus_in_GPa": 329}, "notes_on_the_results": {"notes": ["The DFT code strained the relaxed crystal in PBE0. Its stresses are corrected for a coarse k-mesh by runs of r²SCAN. r²SCAN has next to no gap there, so a second coarse mesh checks that correction. With unscreened exchange a metal's shear constants may be further off.", "Elastic constants in GPa (atoms relaxed under strains of about 2%, x along a and y in the plane of a and b): C₁₁ = 379, C₁₂ = −0.8, C₁₃ = 20.7, C₃₃ = 346, C₄₄ = 143, C₆₆ = 125.", "A polycrystal, by Hill's mean: bulk modulus 132 GPa, shear modulus 152 GPa, Young's modulus 329 GPa, Poisson's ratio 0.08.", "With 192 k-points on the coarse mesh in place of 216, the bulk and shear moduli are 132 and 147 GPa, and single strains' stiffnesses move by up to 11%.", "Held at PBE0's lattice and not its own, and with its atoms relaxed, r²SCAN gives a bulk modulus of 133 GPa and a shear modulus of 148 GPa."], "on_the_method": {"caveats": ["With 192 k-points on the coarse mesh in place of 216, the bulk and shear moduli are 132 and 147 GPa, and single strains' stiffnesses move by up to 11%."]}}, "run_times": {"this_calculation": ["r²SCAN relaxation in a fixed cell for the elastic constants, 5 runs (13 atoms, 14×14×14 k-mesh): from 17 s (3 steps) to 96 s (5 steps) on 16 vCPUs, summing to 3.4 min.", "PBE0 relaxation in a fixed cell for the elastic constants, 4 runs (13 atoms, 6×6×6 k-mesh): from 60 s (3 steps) to 2.3 min (4 steps) on 16 vCPUs, summing to 7.1 min.", "r²SCAN single point for the elastic constants, 8 runs (13 atoms): from 16 s (6×6×6 k-mesh) to 28 s (192 k-points) on 4 vCPUs (Intel Xeon), summing to 3.0 min.", "r²SCAN single point for the elastic constants, 4 runs (13 atoms, 14×14×14 k-mesh): 6 to 16 s each on 16 vCPUs (AMD EPYC), summing to 44 s.", "PBE0 single point for the elastic constants, 4 runs (13 atoms, 192 k-points): 25 to 38 s each on 16 vCPUs (AMD EPYC), summing to 2.1 min.", "Together these used 3.8 vCPU-hours."]}}